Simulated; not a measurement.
{"formula": "AuInSe2", "space_group": "I-42m", "property": "large polarons", "method": {"name": "r²SCAN+rVV10, by Fröhlich's model and Feynman's solution of it, from the band masses, the Born charges and the vibrations at Γ, with the response to a field in r²SCAN", "program": "dft", "known_error": "In our tests on six simple semiconductors and halides, the electrons' coupling lay within 20% of the value that follows from measurements in five (listed by Devreese, arXiv:cond-mat/0004497) and was half of it in CuCl (whose measured phonon we took from memory), and holes, edges of d or f bands and compounds of Pb, Bi or Po weren't tested."}, "notes": ["Spin–orbit coupling is left out. Where an edge is made of the levels of Au or In or Se, other than s levels, it can change that carrier's mass severalfold, and the other values change with the mass.", "Masses are in electron masses, at the polar phonons' energy from each band edge, and α is the Fröhlich coupling. The model leaves out short-range forces, which can trap a carrier whatever its α.", "Here k is in the reciprocal vectors of the cell that is given.", "The remaining notes are on the crystal's structure and ground state.", "The gap in r²SCAN+rVV10 is typically 20 to 30% too narrow, by our tests.", "With spin–orbit coupling a gap in r²SCAN+rVV10 is usually too narrow, so it needn't be nearer the real one than the gap without."], "caution": "Some of these results are doubtful; see the notes after them.", "values": {"electron_frohlich_coupling": null, "electron_polaron_binding_meV": null, "electron_polaron_mass_m_e": null, "hole_frohlich_coupling": null, "hole_polaron_binding_meV": null, "hole_polaron_mass_m_e": null, "mean_longitudinal_polar_phonon_meV": null}, "structure": {"cell": {"a": 5.805, "c": 13.158}, "sites": [["Au", "4e", 0, 0, 0.1083], ["In", "4d", 0, 0.5, 0.25], ["Se", "8i", 0.2061, 0.2061, 0.3745]], "relaxed_in": "r²SCAN+rVV10", "starting_structure": "a calculated one from the Open Quantum Materials Database"}, "ground_state": {"method": "r²SCAN+rVV10", "program": "dft", "energy_above_hull_meV_per_atom": 16, "magnetic_order": "none"}, "notes_on_the_results": {"notes": ["A polar vibration is so soft that the coupling depends on small errors in the forces. The lowest polar one lies at 38 cm⁻¹, and its kinetic energy is 56% Au, 32% Se and 12% In. Adding (2.5 meV)² to the square of each vibration's energy changes the coupling by more than our limit of 8%.", "ε∞ is 6.92 and ε₀ is 10.3, and 1/ε∞ − 1/ε₀, as a mean over directions, is 0.0459. The longitudinal polar modes that screen most lie between 5 and 28 meV. One mean stands for them only roughly. Of all this, only ε∞ counts as a value.", "Electrons, at Γ: the conductivity mass is 0.38, and α uses ⟨√m⟩² = 0.38. Summed over the polar modes, α is 0.91, and with a mean phonon of 15 meV the length √(ħ/2mω) is 26.1 Å. The polaron is bound by 13.6 meV, and its mass is 0.44. None of these numbers for the electrons counts as a value, since they rest on that soft vibration.", "Holes, at a point near k = (0.21, 0, 1): the conductivity mass is 1.0, and α uses ⟨√m⟩² = 1.2. Summed over the polar modes, α is 1.72, and with a mean phonon of 15 meV the length √(ħ/2mω) is 14.5 Å. The polaron is bound by 25.9 meV, and its mass is 1.5. With the band's anisotropy, the coupling is taken to add to the polaron's mass as α = 1.96 would in a round band. By direction and band, the masses run from about 0.50 to 3.2 or more, so one mass stands for them only roughly. None of these numbers for the holes counts as a value, since they rest on that soft vibration."]}, "run_times": {"this_property": ["r²SCAN+rVV10 finite-difference Γ-point phonons with their ground state (8 atoms, 75 k-points): 36 s on 16 vCPUs (AMD EPYC).", "r²SCAN DFPT permittivity and Born charges with their ground state (8 atoms, 75 k-points, further k-points of its own for the field's response): 35 s on 16 vCPUs (AMD EPYC).", "r²SCAN+rVV10 single point with band energies, 4 runs (8 atoms, 75 k-points): from 9 s (bands at 1 k-point) to 23 s (bands at 49 k-points) on 4 vCPUs (AMD EPYC), summing to 57 s.", "r²SCAN+rVV10 single point with band energies (8 atoms, 75 k-points, bands at 99 k-points): 14 s on 16 vCPUs (AMD EPYC).", "Together these used 26 vCPU-minutes."]}}